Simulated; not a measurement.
{"formula": "Cr(BF4)F", "space_group": "C2/c", "property": "effective masses", "method": {"name": "r²SCAN+U without spin–orbit coupling or phonons, as the bare bands' conductivity masses, averaged over each edge's carriers at 300 K", "program": "The DFT code and BoltzTraP2 26.3.1"}, "notes": ["A carrier's mass is the harmonic mean over directions.", "The distance to the next band is the least at one k-point, among the states within 0.1 eV of the edge.", "A density-of-states mass is that of one band with both spins which would hold as many carriers.", "The moments are held in their order, which a real crystal may have lost at 300 K. Another order, even of nearly the same energy, can halve or double a heavy mass.", "Values are capped at 50 mₑ. A heavier mass is only rough, and the interpolation's noise can make it far too light.", "These masses can depend strongly on the U, and with the same U two codes differed by a quarter in one of our tests. Real carriers in such a crystal may hop as small polarons, which are left out.", "The remaining notes are on the crystal's structure and ground state.", "In our tests on five chlorides and bromides, the gap in r²SCAN with a U was up to 1.5 eV too narrow. We have tested no fluoride, whose gap may be several eV too narrow.", "r²SCAN+U can choose the wrong magnetic order, or give one to a crystal that really has none."], "caution": "Some of these results are doubtful; see the notes after them.", "values": {"electron_mass_mₑ": 5.6, "electron_masses_by_direction_mₑ": {"along c": 2.4, "along b": 14, "normal to the bc plane": 18}, "electron_density_of_states_mass_mₑ": 3.8, "effective_density_of_conduction_states_at_300_K_per_cm3": 1.9e+20, "conduction_bottom_at": "Γ", "distance_to_the_next_conduction_band_of_its_spin_eV": 0.43, "distance_to_the_conduction_bottom_of_the_other_spin_eV": 1.61, "hole_mass_mₑ": 23, "hole_masses_by_direction_mₑ": {"at 12° from the normal to the bc plane": 15, "along b": 18, "at 12° from c": "over 50"}, "hole_density_of_states_mass_mₑ": 12, "effective_density_of_valence_states_at_300_K_per_cm3": 1e+21, "valence_top_at": "Γ", "distance_to_the_next_valence_band_of_its_spin_eV": 0.0, "distance_to_the_valence_top_of_the_other_spin_eV": "over 3"}, "structure": {"cell": {"a": 7.384, "b": 8.145, "c": 7.166, "beta": 117.02}, "sites": [["Cr", "4a", 0, 0, 0], ["B", "4e", 0, 0.3331, 0.25], ["F", "4e", 0, 0.9099, 0.25], ["F", "8f", 0.0798, 0.23, 0.1448], ["F", "8f", 0.1552, 0.4279, 0.3953]], "relaxed_in": "r²SCAN+U (U = 1 eV on Cr)", "starting_structure": "a calculated one from the Alexandria database"}, "ground_state": {"method": "r²SCAN+U", "program": "dft", "energy_above_hull_meV_per_atom": 0, "magnetic_order": "ferromagnetic", "kind_of_order_is_decided_in_this_method": false}, "notes_on_the_results": {"notes": ["Holes, whose edge lies at Γ: 14.6 mₑ at 12° from the normal to the bc plane, 18.3 along b and 120 at 12° from c, with a harmonic mean of 22.8. Their density-of-states mass, that of one band with both spins which would hold as many carriers as all their valleys do, is 11.7 mₑ. At the edge's own wavevector, the next band of its spin lies 0.07 eV lower. Among the states within 0.1 eV of the edge, that vertical distance falls to zero. The other spin's edge lies about 4.81 eV lower.", "The gap of these bands, 2.17 eV, is well under HSE06's, 4.15, but HSE06 can overstate the gaps of such compounds, so either may be the nearer.", "The remaining notes are on the crystal's structure and ground state.", "The lowest calculated mixture of competing phases rests on the fitted energy of Cr, with which that metal's compounds are usually off by 0.1 eV for each of its atoms, and seldom by over 0.3. Alloys and other metal-rich compounds of Cr are left out in r²SCAN+U, and one of them might lower the mixture.", "The magnetic order is undecided, since the lowest states are too close to rank with confidence.", "The gap depends on the order: in r²SCAN+U and on the same k-points, another state, with opposed spins and no net moment, has a gap that is 0.07 eV wider."], "on_the_method": {"known_error": "We have no test on magnets or on bands as narrow as its electrons' and holes', whose masses depend strongly on the functional and the U, and whose real carriers often hop as small polarons."}}, "run_times": {"this_property": ["r²SCAN+U single point with band energies, 5 runs (14 atoms, 288 k-points, spin-polarised): from 17 s (bands at 12 k-points) to 41 s (bands at 320 k-points) on 16 vCPUs (AMD EPYC), summing to 2.5 min.", "BoltzTraP2, band interpolation and Boltzmann transport (14 atoms, 5 bands, 365 irreducible k-points): 7 s on 4 vCPUs (Intel Xeon).", "Together these used 40 vCPU-minutes."]}}